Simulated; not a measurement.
{"formula": "SrCa2SnH2", "space_group": "Cmcm", "property": "refractive index and optical absorption", "method": {"name": "r²SCAN by independent particles, moved to HSE06's gap, without excitons, local fields, phonons or spin–orbit coupling", "program": "dft", "known_error": "In our tests on 54 crystals with direct gaps over 1.2 eV, it missed the refractive index measured below the gap by 3% on average, while Abbe numbers were about a quarter too high, and absorption near the edge was often only half the measured."}, "caution": "The crystal's structure or ground state is in some doubt; see the notes after the results.", "values": {"refractive_index_at_long_wavelengths": 3.36, "electronic_permittivity": 11.3, "refractive_index_at_589_nm": 3.75, "refractive_index_at_589_nm_by_polarisation": {"along a": 3.74, "along b": 3.71, "along c": 3.82}, "birefringence_at_long_wavelengths": 0.153, "birefringence_at_589_nm": 0.116, "abbe_number": null, "onset_of_direct_absorption_at_1_per_μm_eV": 1.19, "onset_above_band_gap_eV": 0.74, "onset_of_direct_absorption_at_10_per_μm_eV": 1.48, "direct_absorption_at_589_nm_per_μm": 55, "efficiency_of_an_ideal_solar_cell_0.5_μm_thick_by_direct_absorption_percent": 7.2}, "structure": {"cell": {"a": 8.922, "b": 11.808, "c": 5.355}, "sites": [["Sr", "4c", 0, 0.1191, 0.25], ["Ca", "8g", 0.1996, 0.394, 0.25], ["Sn", "4c", 0, 0.6871, 0.25], ["H", "8e", 0.1595, 0, 0]], "relaxed_in": "r²SCAN", "starting_structure": "a calculated one from the Open Quantum Materials Database"}, "ground_state": {"method": "r²SCAN", "program": "dft", "energy_above_hull_meV_per_atom": 18, "magnetic_order": "none"}, "notes_on_the_results": {"notes": ["Every transition is moved up by 0.13 eV, which makes the least direct gap 0.45 eV, as in HSE06. That is also its band gap.", "The transition across r²SCAN's least direct gap, at Γ, is forbidden or nearly so: its Kane energy 2|p|²/m is under 0.01 eV. The first transition at that point whose mean Kane energy is 1 eV or more lies 0.75 eV higher.", "Direct absorption that is under 1 per μm, but can still matter in a thick piece, begins at the least direct gap of 0.45 eV.", "The polarisations' onsets lie close together: their spread, from where one reaches 1 per μm to where all do, is 0.04 eV.", "Up to 7 eV, the mean ε₂, smoothed by 0.1 eV, has peaks of 19 at 2.1 eV and 14 at 2.8 eV.", "Light of 589 nm lies above the direct gap, so the index there is the real part of a complex one, which we haven't tested and which can change fast with the wavelength. The mean index doesn't rise from 656 nm to 486, where it is 4.32 and 3.00, so it has no Abbe number.", "Sunlight (AM1.5G) offers 66.8 mA/cm² above the band gap of 0.45 eV, of which a film 500 nm thick on a mirror, with no reflection at its front, absorbs 42.5. With only the radiative loss of a perfect absorber with that gap, a film's efficiency would be 7.2%.", "The onsets share the error of HSE06's gap. In our tests on 27 semiconductors to which it gave under 1 eV, HSE06 missed the measured gap by 0.2 eV on average.", "The remaining notes are on the crystal's structure and ground state.", "In r²SCAN, a gap as narrow as this crystal's is often half the real one, or less."]}, "run_times": {"this_property": ["HSE06 single point with band energies (12 atoms, 54 k-points, bands at 2 k-points): 26 s on 16 vCPUs (Intel Xeon).", "r²SCAN single point with independent-particle optics (12 atoms, 120 k-points, 60-point k-mesh for the optics, 129 bands, k·p interpolation between the k-points): 33 s on 4 vCPUs (AMD EPYC).", "r²SCAN single point with independent-particle optics (12 atoms, 120 k-points, 1 k-point for the optics, 46 empty bands): 11 s on 4 vCPUs (AMD EPYC).", "Together these used 9.9 vCPU-minutes."]}}